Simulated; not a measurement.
{"formula": "NiAu2GeO4", "space_group": "P2/m", "property": "altermagnetism and spin splitting", "method": {"name": "r²SCAN+U (U = 2.4 eV on Ni)", "program": "dft", "known_error": "Its classing of a given order agreed with a second analysis for all 137 antiferromagnets in our tests, so it is as sure as the calculated order and structure."}, "notes": ["The values leave out spin–orbit coupling.", "The remaining notes are on the crystal's structure and ground state.", "The ground state's two gaps alone don't show whether spin–orbit coupling has inverted the bands.", "In our tests on oxides of divalent Mn or Ni, the gap in r²SCAN with a U was mostly too narrow, by up to 1.8 eV.", "r²SCAN+U can choose the wrong magnetic order, or give one to a crystal that really has none."], "values": {"is_altermagnet": false, "largest_spin_moment_within_a_sphere_μB": 1.68}, "structure": {"cell": {"a": 5.226, "b": 2.977, "c": 6.428, "beta": 107.55}, "sites": [["Ni", "1a", 0, 0, 0], ["Au", "1f", 0, 0.5, 0.5], ["Au", "1g", 0.5, 0, 0.5], ["Ge", "1e", 0.5, 0.5, 0], ["O", "2m", 0.4096, 0, 0.161], ["O", "2n", 0.1369, 0.5, 0.8411]], "relaxed_in": "r²SCAN+U (U = 2.4 eV on Ni)", "starting_structure": "a calculated one, made by putting other elements into a structure from the Materials Project or the Crystallography Open Database and relaxing it with the learned potential PET-OMat"}, "ground_state": {"method": "r²SCAN+U", "program": "dft", "energy_above_hull_meV_per_atom": 22, "magnetic_order": "antiferromagnetic"}, "notes_on_the_results": {"notes": ["In the calculated order, spins are parallel out to 2.98 Å, and opposed in all of the Ni–Ni pairs at 5.23 Å and in none at 5.95 Å. The real crystal's pattern can be another.", "It isn't an altermagnet, since a translation takes one spin's atoms to the other's, which makes the two spins' bands the same at every k-point. None of the orders that were searched is one."]}}